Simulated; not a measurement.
{"subject": "cubic SrTiO₃ with Zr on 12.5% of the Ti sites (2.1×10²¹ cm⁻³)", "series": ["Dopants on 12.5% of the Ti sites of cubic SrTiO₃ (2.1×10²¹ cm⁻³)", "Zr on Ti in cubic SrTiO₃"], "host": {"name": "cubic SrTiO₃", "space_group": "Pm-3m", "conventional_vectors_ang": {"a": [3.907, 0.0, 0.0], "b": [0.0, 3.907, 0.0], "c": [0.0, 0.0, 3.907]}, "about": "Its lattice was relaxed beforehand in our DFT code, with r²SCAN. It's kept cubic, as at room temperature, though its octahedra would turn at 0 K.", "conduction_edge_at": "Γ", "valence_edge_at": "R"}, "cell": {"about": "One neutral dopant in a periodic cell with the undoped lattice, so the dopants form an ordered array, all of them substitutional, with no pairs, clusters or compensating defects. It doesn't show whether so much can be dissolved, or how much of it would be active in a real sample. In particular, one neutral dopant can't form a negative DX centre by taking another's electron.", "formula": "Sr8Ti7O24Zr", "nearest_dopants_apart_ang": 7.8, "vectors_ang": [[7.813, 0.0, 0.0], [0.0, 7.813, 0.0], [0.0, 0.0, 7.813]]}, "structure": {"method": "r²SCAN in VASP 6.6.1 (our patched build), on a k-mesh of 4×4×4, shifted off Γ, with our own optimiser. PBEsol first relaxed 6 starts with no symmetry in a cell of 80 atoms: the dopant on its site, with its neighbours moved out or in, with a bond broken in either of two ways, and shaken. r²SCAN then relaxed the lowest few there, each with the symmetry that it nearly had, and the best once more with no symmetry and a bond stretched. The lowest, and up to three others that might be lower at this concentration, were then relaxed in this cell. A form with less symmetry is taken only if it's lower by about 0.03 eV. In r²SCAN, a dopant whose valence differs from the replaced atom's began with a moment, and unless one is given lost it, or was lower without it. A hybrid's own relaxation, which wasn't run, might trap a carrier that this leaves free.", "site": "Ti site, beside 6 O", "point_group": "m-3m", "keeps_the_site's_symmetry": true, "dopant's_move_ang": 0.0, "bonds_ang": ["O 2.023", "O 2.023", "O 2.023", "O 2.023", "O 2.023", "O 2.023"], "the_replaced_atom's_bonds_ang": ["O 1.953", "O 1.953", "O 1.953", "O 1.953", "O 1.953", "O 1.953"], "atoms_near_the_dopant_ang": ["Zr 0.000 0.000 0.000", "O -2.022 0.000 0.000", "O 0.000 -2.022 0.000", "O 0.000 0.000 -2.022", "O 0.000 0.000 2.023", "O 0.000 2.023 0.000", "O 2.023 0.000 0.000", "Sr -1.978 -1.978 -1.978", "Sr -1.978 -1.978 1.978", "Sr -1.978 1.978 -1.978", "Sr -1.978 1.978 1.978", "Sr 1.978 -1.978 -1.978", "Sr 1.978 -1.978 1.978", "Sr 1.978 1.978 -1.978", "Sr 1.978 1.978 1.978"], "notes": ["Some starts went lower by distorting the host throughout the cell, and those forms weren't taken."]}, "lattice_strain": {"method": "r²SCAN in VASP 6.6.1 (our patched build): the doped cell's stress, less the undoped cell's and corrected for the plane waves' cutoff and the forces left on its atoms, over the host's stiffness. This is the strain that would free the cell, to first order, averaged over the dopant's orientations. It includes the free carriers' own effect. The bands below are at the undoped lattice, and the gap's further change is the undoped host's under this strain, in r²SCAN.", "known_error": "Against measured lattices, for 17 dopants in Si, Ge, diamond, GaAs, GaSb and two oxides, the median error in the strain over the dopants' density was 0.25 Å³, or 9%, with every sign right, which passed our check. In those oxides, Nb's in SrTiO₃ was 1% too large, and Sn's in In₂O₃ 37% too small. It has no layered host.", "mean_linear_strain_percent": 0.821, "linear_strain_over_the_dopants'_density_ang3": 3.91, "gap's_further_change_eV": -0.055}, "bands": {"method": "Each method is a self-consistent run in VASP 6.6.1 (our patched build) on the structure above, with a Gaussian smearing of 0.08 eV and no spin–orbit coupling. Our own script unfolds its orbitals by projecting them on the host's Bloch states. A doped cell's band edge is where most of the weight of the host's edge state has gone, so the dopant's own states may lie in the gap beyond it. Where the dopant splits degenerate states, an edge or valley is the mean of those that fold onto one k-point of the cell. Changes are from the same cell with no dopant, and an edge's own shift is against the mean potential at the cores of the host's atoms beyond the dopant's neighbours. A share on an atom is that of the weight within all the atoms' spheres. Carriers count as free where over half of their orbital (or 35%, if that gives a whole number of them) lies on the host's few states nearest the edge, or nearly all on its nearest dozen, and the edge itself holds some. Two filled orbitals that share one such state evenly count as one. The plane waves reach 430 eV, with the PAW files O_GW, Sr_sv, Ti_sv and Zr_sv. The array folds host states near the conduction edge onto each other, and the dopant's self-consistent potential mixes them. The scattering potential is the root-mean-square matrix element between those that first become nearly level, about 0.09 eV from the edge and 0.80 Å⁻¹ apart, times the cell's volume. Where a second band is nearly level at the same wavevector, the mean includes the element with it too, which may be zero by symmetry. In the Born approximation the rate of scattering between them goes as its square. It isn't a mobility, and says nothing of scattering between other states. It's left out where the dopant mixes them strongly with further levels.", "known_error": "For 11 isovalent dopants in tetrahedral hosts and In₂O₃, HSE06's change of gap, with the lattice free, always had the measured sign, and a median error of 0.02 eV, or 18% (15 to 34% in the meta-GGAs). It missed our check on the differences between one host's dopants. In our tests on F in ZnO and Al in Si, a cutoff of 620 eV with finer grids moved the meta-GGAs' change of gap, Fermi level and mass by at most 1%. For Al in 54 atoms of Si, a finer k-mesh moved HSE06's by 3%, 1% and under 1%. The array's shape matters. For 147 dopants in two shapes of cell, scaled to one concentration, r²SCAN's change of gap differed by a median of 0.012 eV (28% of it), and for one in ten by over 0.04 eV, or more than its own size.", "HSE06, a screened hybrid": {"k_mesh": "3×3×3, through Γ", "spin": "It was run without spin.", "outcome": "It gives no free carriers.", "undoped_gap_eV": 3.307, "gap_change_eV": 0.123, "conduction_edge": {"shift_eV": 0.064, "weight_kept_percent": 76, "on_the_dopant_percent": 1.0, "split_between": [{"shift_eV": 0.064, "weight_percent": 76}, {"shift_eV": 0.455, "weight_percent": 22}]}, "valence_edge": {"shift_eV": -0.059, "weight_kept_percent": 99, "on_the_dopant_percent": 0.0}, "gap_between_the_cell's_filled_and_empty_bands_at_the_k_points_run_eV": 3.429, "conduction_band_at_the_level_that_one_electron_for_each_dopant_would_reach": {"slope_over_the_undoped_band's": 1.05, "at_each_pair_of_k_points": [1.12, 0.99], "with_only_the_seven_nearest_put_down_to_the_array": 1.02, "with_the_array's_own_slowing": 0.98, "weight_kept_percent": 91, "on_the_dopant_percent": 4.9, "mostly_in_its_shell": "d", "on_the_replaced_atom_when_undoped_percent": 12.0}, "scattering_potential_for_electrons_eV_ang3": 78.0}, "r²SCAN, a meta-GGA": {"k_mesh": "6×6×6, shifted off Γ", "spin": "It was run without spin.", "outcome": "It gives no free carriers.", "undoped_gap_eV": 2.279, "gap_change_eV": 0.108, "conduction_edge": {"shift_eV": 0.052, "weight_kept_percent": 74, "on_the_dopant_percent": 0.7, "split_between": [{"shift_eV": 0.052, "weight_percent": 74}, {"shift_eV": 0.423, "weight_percent": 24}]}, "valence_edge": {"shift_eV": -0.056, "weight_kept_percent": 99, "on_the_dopant_percent": 0.0}, "gap_between_the_cell's_filled_and_empty_bands_at_the_k_points_run_eV": 2.385, "conduction_band_at_the_level_that_one_electron_for_each_dopant_would_reach": {"slope_over_the_undoped_band's": 1.02, "at_each_pair_of_k_points": [1.07, 0.99], "with_only_the_seven_nearest_put_down_to_the_array": 1.02, "with_the_array's_own_slowing": 1.02, "weight_kept_percent": 93, "on_the_dopant_percent": 4.5, "mostly_in_its_shell": "d", "on_the_replaced_atom_when_undoped_percent": 12.0}, "scattering_potential_for_electrons_eV_ang3": 77.0}, "TASK, a meta-GGA made for band gaps": {"k_mesh": "6×6×6, shifted off Γ", "spin": "It was run without spin.", "outcome": "It gives no free carriers.", "undoped_gap_eV": 2.708, "gap_change_eV": 0.113, "conduction_edge": {"shift_eV": 0.062, "weight_kept_percent": 70, "on_the_dopant_percent": 0.5, "split_between": [{"shift_eV": 0.062, "weight_percent": 70}, {"shift_eV": 0.433, "weight_percent": 27}]}, "valence_edge": {"shift_eV": -0.051, "weight_kept_percent": 99, "on_the_dopant_percent": 0.0}, "gap_between_the_cell's_filled_and_empty_bands_at_the_k_points_run_eV": 2.816, "conduction_band_at_the_level_that_one_electron_for_each_dopant_would_reach": {"slope_over_the_undoped_band's": 0.98, "at_each_pair_of_k_points": [0.99, 0.97], "with_only_the_seven_nearest_put_down_to_the_array": 0.98, "with_the_array's_own_slowing": 0.98, "weight_kept_percent": 95, "on_the_dopant_percent": 4.1, "mostly_in_its_shell": "d", "on_the_replaced_atom_when_undoped_percent": 12.0}, "scattering_potential_for_electrons_eV_ang3": 80.0}, "LAK, a meta-GGA made for gaps and bonding": {"k_mesh": "6×6×6, shifted off Γ", "spin": "It was run without spin.", "outcome": "It gives no free carriers.", "undoped_gap_eV": 2.488, "gap_change_eV": 0.11, "conduction_edge": {"shift_eV": 0.052, "weight_kept_percent": 73, "on_the_dopant_percent": 0.7, "split_between": [{"shift_eV": 0.052, "weight_percent": 73}, {"shift_eV": 0.432, "weight_percent": 25}]}, "valence_edge": {"shift_eV": -0.058, "weight_kept_percent": 99, "on_the_dopant_percent": 0.0}, "gap_between_the_cell's_filled_and_empty_bands_at_the_k_points_run_eV": 2.596, "conduction_band_at_the_level_that_one_electron_for_each_dopant_would_reach": {"slope_over_the_undoped_band's": 1.0, "at_each_pair_of_k_points": [1.01, 0.99], "with_only_the_seven_nearest_put_down_to_the_array": 1.0, "with_the_array's_own_slowing": 1.0, "weight_kept_percent": 95, "on_the_dopant_percent": 4.6, "mostly_in_its_shell": "d", "on_the_replaced_atom_when_undoped_percent": 12.0}, "scattering_potential_for_electrons_eV_ang3": 79.0}, "agreement": "The methods agree on the number of free carriers. At the undoped lattice the gap widens in HSE06, r²SCAN, TASK and LAK."}, "run_times": ["PBEsol relaxation of a doped cell in VASP, 6 runs (80 atoms): 566 to 2,983 s each on 8 vCPUs (AMD EPYC, Intel Xeon).", "r²SCAN relaxation of a doped cell in VASP (80 atoms): 521 s on 16 vCPUs (AMD EPYC).", "r²SCAN relaxation of a doped cell in VASP (80 atoms): 3,069 s on 32 vCPUs (Intel Xeon).", "r²SCAN relaxation of a doped cell in VASP (40 atoms): 362 s on 8 vCPUs (AMD EPYC).", "r²SCAN stress of the doped cell in VASP (40 atoms): 561 s on 8 vCPUs (Intel Xeon).", "r²SCAN stress of the undoped cell in VASP (40 atoms): 393 s on 16 vCPUs (AMD EPYC).", "r²SCAN bands of the doped cell in VASP (40 atoms): 250 s on 16 vCPUs (Intel Xeon).", "r²SCAN bands of the undoped cell in VASP (40 atoms): 291 s on 16 vCPUs (AMD EPYC).", "TASK bands of the doped cell in VASP (40 atoms): 343 s on 16 vCPUs (Intel Xeon).", "TASK bands of the undoped cell in VASP (40 atoms): 344 s on 16 vCPUs (AMD EPYC).", "LAK bands of the doped cell in VASP (40 atoms): 270 s on 16 vCPUs (Intel Xeon).", "LAK bands of the undoped cell in VASP (40 atoms): 421 s on 16 vCPUs (AMD EPYC).", "HSE06 bands of the doped cell in VASP (40 atoms): 3,350 s on 32 vCPUs (AMD EPYC).", "HSE06 bands of the undoped cell in VASP (40 atoms): 2,588 s on 32 vCPUs (AMD EPYC)."]}